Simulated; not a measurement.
{"material": "amorphous SiO₂/largely crystalline HfO₂ with an oxide layer of 75% Y and 25% P", "family": "dipole layers between amorphous silica and largely crystalline hafnia", "design": {"dopant": "P", "codopant": "Y", "share": 75}, "added_cations_1e14_per_cm2": {"P": 1.81, "Y": 5.44}, "method": "Learned potentials made this structure. NEP89 quenched the two films, and PET-MAD relaxed them, and then, with every mass set to 25 u, melted the middle of the stack at 5000 K, held it at 3200 K for 4.5 ps, cooled it to 1400 K in 9 ps and then to 100 K, and relaxed it. r²SCAN at 500 eV (PAW, Γ point, dipole correction) then relaxed it for up to 12 steps, towards 0.12 eV/Å. Atoms tagged 0 stayed where the potentials put them, and those tagged 2 moved as one body. The undoped stacks' and crystalline oxides' values were calculated beforehand in the DFT code, with the same PAW files. A threshold shift is the vacuum step of a blank, which is the same stack with a layer of HfO₂, less this stack's. In trials with P alone, no chain of bonds joined the silica to the hafnia in 3 of 16 cells. The shift of such a cell is that of two separate faces with the oxide between them, and not of a bonded gate stack.", "check_against_measurements": "This method missed its check: for six elements, differences between mean shifts were 0.32 V off, where 0.25 was allowed and predicting no change gives 0.44. That supports a large change's direction, and not its size. The other quantities are unchecked. No measured shift was compared for P. Measured with Y alone, in other stacks: −0.14 V for 0.1 nm of its oxide, and −0.22 V for 0.7 nm (Zheng et al., IEEE Transactions on Electron Devices, 2022).", "limits": "There is no silicon channel, gate metal or fixed charge, and the layer was put at the interface by hand. The potentials have no explicit long-range electrostatics. PET-MAD's energies favour large dipoles more than r²SCAN's do, so it probably exaggerates differences between layers. The slab's free faces can set its gap. The melt's height is fixed by an assumed volume for each oxide, which the added thickness mostly repeats.", "note": "This is one small glass. Its step scatters from glass to glass by 0.6 to 1.2 V, depending on the layer, so only the mean of many is a prediction. A state's shares are as the DFT code divides it among the atoms, and another division would give other shares.", "zero_of_the_shifts": "The blank only adds HfO₂ to HfO₂, which should shift nothing, yet its vacuum step lies 0.26 ± 0.05 V from that of the stack with no layer, for an unknown cause. So the zero of these shifts is unsure by about that much, and those from the blank were mostly more negative than the measured ones.", "threshold_shift_of_all_cells_V": {"mean": -0.339, "standard_error": 0.076, "cells": 128, "mean_from_the_stack_with_no_layer": -0.074}, "r2SCAN": {"vacuum_step_hafnia_less_silica_eV": -1.215, "slab_gap_eV": 3.802, "highest_filled_state_shares": {"O": 0.94, "Si": 0.02, "Hf": 0.0, "Y": 0.04, "P": 0.0}, "lowest_empty_state_shares": {"O": 0.43, "Si": 0.0, "Hf": 0.57, "Y": 0.0, "P": 0.0}, "threshold_shift_V": 0.07, "largest_force_left_eV_per_angstrom": 0.035, "dopants": {"P": {"effective_coordination_number": 3.99, "oxygen_bond_angstrom": 1.538, "share_of_its_oxygens_on_Si": 0.0, "share_of_its_oxygens_on_Hf": 0.75}, "Y": {"effective_coordination_number": 5.24, "oxygen_bond_angstrom": 2.26, "share_of_its_oxygens_on_Si": 0.55, "share_of_its_oxygens_on_Hf": 0.45}}, "Si_O_Si_bridges": 42, "oxygens_on_one_Si": 12, "O_O_bonds": 0}, "structure_from_the_learned_potentials": {"cell_angstrom": [10.5, 10.5, 30.0], "elements": "O O O O O O O O O Si O O Si Si O Si Si Si O O O O O O O Si O O O O O Si O O O O O O O O O O Si Si Si O Si O O O Si O O O Si Si O O Si Si Si O Si O Si Si O O Si O Si Si O Hf O O Hf Hf Hf O O Hf Hf O O O O Hf O O O O Hf Hf Hf Hf Hf O O O O Hf Hf O O O Hf O Hf O O O Hf Hf O O Hf O O Hf O Hf O O O Hf Hf O O O O O O Hf O O O O O O O O O O O O Y Y Y P O O O O Y Y O O O O O O O P O Y", "tags": "0110111011010100010100100010011100100001110011011111110100010000010011112111221212211112112211111122211222221222112122222212122111112212221211111111111111111111111111", "positions_angstrom": [[2.528, 2.356, 8.031], [2.853, 8.361, 11.186], [9.441, 0.918, 10.502], [9.384, 2.866, 5.758], [2.889, 2.314, 12.482], [8.322, 7.364, 14.475], [9.309, 10.036, 13.846], [5.701, 1.542, 8.417], [4.88, 1.923, 10.909], [1.65, 7.896, 10.237], [9.777, 0.232, 6.028], [0.989, 6.544, 10.881], [1.121, 2.605, 8.805], [10.023, 1.037, 14.094], [4.651, 5.591, 5.489], [5.046, 5.304, 8.643], [5.757, 1.38, 6.804], [9.648, 9.834, 10.087], [10.267, 6.33, 7.844], [7.271, 0.692, 11.88], [6.161, 8.542, 8.146], [0.676, 4.146, 8.649], [4.296, 7.878, 13.352], [8.3, 8.687, 6.477], [2.06, 7.514, 8.629], [2.782, 2.344, 6.413], [4.059, 10.389, 12.327], [6.246, 7.569, 5.703], [6.214, 5.723, 7.611], [8.55, 9.089, 11.029], [0.585, 9.137, 10.324], [0.079, 5.355, 11.469], [2.756, 3.814, 5.725], [6.211, 10.37, 6.329], [8.572, 3.111, 12.083], [10.495, 1.789, 7.964], [9.468, 9.701, 8.483], [2.093, 6.323, 6.32], [4.251, 1.66, 6.191], [6.008, 8.901, 10.738], [1.321, 2.11, 10.327], [7.321, 6.738, 9.992], [6.706, 8.83, 6.649], [8.045, 3.649, 6.345], [3.316, 8.959, 12.669], [7.368, 2.562, 10.041], [3.29, 5.213, 6.307], [6.795, 5.328, 13.169], [0.449, 1.581, 12.879], [4.834, 6.666, 9.523], [4.297, 1.482, 12.387], [5.502, 4.08, 9.603], [6.802, 9.206, 13.283], [0.986, 4.083, 11.917], [1.117, 7.121, 7.358], [8.266, 1.811, 11.201], [1.428, 1.684, 5.764], [7.371, 4.934, 5.517], [9.78, 4.975, 8.61], [1.402, 2.506, 11.91], [6.162, 5.963, 6.006], [6.855, 2.518, 6.368], [9.676, 9.382, 6.912], [8.59, 4.231, 7.785], [10.389, 1.69, 6.332], [6.13, 7.727, 9.587], [3.717, 4.89, 7.838], [0.492, 8.458, 6.667], [7.139, 9.542, 11.734], [9.49, 5.05, 10.192], [5.78, 2.446, 9.727], [8.989, 8.743, 14.845], [3.578, 9.078, 24.511], [2.938, 5.664, 17.127], [1.936, 8.307, 19.936], [3.806, 6.384, 18.737], [1.829, 2.677, 24.081], [1.83, 7.926, 24.079], [9.396, 0.493, 17.096], [7.081, 6.637, 24.448], [9.623, 2.0, 18.482], [3.578, 5.262, 22.981], [5.33, 7.926, 24.08], [9.219, 4.551, 18.857], [8.792, 2.042, 14.387], [0.297, 0.766, 15.526], [1.958, 7.112, 16.246], [0.083, 0.013, 22.98], [7.696, 1.526, 16.657], [1.088, 5.879, 18.324], [0.077, 3.828, 24.505], [5.328, 9.393, 22.691], [2.505, 2.494, 20.757], [5.421, 1.363, 20.321], [5.383, 6.057, 20.116], [1.678, 10.175, 19.411], [8.724, 6.1, 20.005], [1.523, 4.108, 20.095], [0.08, 6.638, 24.447], [3.581, 1.388, 24.453], [1.83, 4.142, 22.689], [7.385, 8.485, 18.026], [10.443, 6.652, 16.781], [8.832, 9.397, 22.688], [1.832, 1.415, 22.499], [8.833, 6.668, 22.493], [8.829, 2.675, 24.074], [0.08, 9.08, 24.505], [8.695, 0.911, 20.278], [7.077, 3.826, 24.5], [5.326, 1.414, 22.493], [7.081, 1.387, 24.444], [0.655, 3.609, 18.419], [1.898, 6.39, 20.237], [5.329, 6.665, 22.496], [7.219, 2.31, 19.866], [5.328, 2.676, 24.074], [8.829, 4.145, 22.686], [8.835, 1.417, 22.491], [0.079, 5.262, 22.979], [1.832, 6.664, 22.496], [7.08, 0.01, 22.978], [9.044, 7.228, 18.223], [3.58, 3.829, 24.507], [9.934, 5.023, 15.942], [7.079, 5.262, 22.979], [3.58, 0.011, 22.985], [10.495, 5.983, 20.866], [7.098, 4.574, 16.098], [2.104, 3.876, 17.103], [4.33, 3.015, 20.389], [1.698, 1.818, 19.102], [1.832, 9.39, 22.687], [8.831, 7.928, 24.076], [6.994, 0.048, 20.91], [3.579, 6.637, 24.451], [0.08, 1.387, 24.451], [5.327, 4.143, 22.685], [0.09, 0.175, 20.744], [7.08, 9.078, 24.504], [7.074, 5.17, 20.819], [5.313, 1.867, 13.563], [8.134, 9.454, 16.127], [0.55, 9.932, 17.82], [4.748, 5.483, 16.093], [5.024, 0.077, 15.985], [8.621, 4.429, 14.179], [1.836, 9.408, 15.789], [6.137, 7.179, 14.059], [4.706, 10.428, 17.462], [10.377, 8.363, 15.608], [6.092, 5.059, 18.261], [2.142, 9.324, 13.727], [8.423, 10.08, 18.735], [7.654, 3.216, 17.965], [7.438, 4.957, 11.179], [5.061, 1.173, 18.304], [3.615, 5.572, 20.983], [6.567, 7.01, 16.641], [5.534, 9.275, 18.075], [6.851, 7.427, 19.657], [3.198, 10.088, 17.651], [9.5, 5.642, 12.593], [6.126, 5.538, 16.776], [3.463, 0.463, 20.71], [6.772, 0.763, 14.604]]}, "structure_after_r2SCAN": {"cell_angstrom": [10.5, 10.5, 30.0], "elements": "O O O O O O O O O Si O O Si Si O Si Si Si O O O O O O O Si O O O O O Si O O O O O O O O O O Si Si Si O Si O O O Si O O O Si Si O O Si Si Si O Si O Si Si O O Si O Si Si O Hf O O Hf Hf Hf O O Hf Hf O O O O Hf O O O O Hf Hf Hf Hf Hf O O O O Hf Hf O O O Hf O Hf O O O Hf Hf O O Hf O O Hf O Hf O O O Hf Hf O O O O O O Hf O O O O O O O O O O O O Y Y Y P O O O O Y Y O O O O O O O P O Y", "tags": "0110111011010100010100100010011100100001110011011111110100010000010011112111221212211112112211111122211222221222112122222212122111112212221211111111111111111111111111", "positions_angstrom": [[2.528, 2.356, 8.031], [2.932, 8.374, 11.085], [9.46, 0.879, 10.491], [9.384, 2.866, 5.758], [2.916, 2.294, 12.478], [8.332, 7.211, 14.298], [9.429, 9.846, 13.644], [5.701, 1.542, 8.417], [4.884, 1.93, 10.895], [1.68, 7.88, 10.224], [9.777, 0.232, 6.028], [1.055, 6.524, 10.898], [1.121, 2.605, 8.805], [10.078, 0.856, 13.941], [4.651, 5.591, 5.489], [5.046, 5.304, 8.643], [5.757, 1.38, 6.804], [9.669, 9.798, 10.078], [10.267, 6.33, 7.844], [7.277, 0.648, 11.842], [6.161, 8.542, 8.146], [0.676, 4.146, 8.649], [4.316, 7.859, 13.281], [8.3, 8.687, 6.477], [2.06, 7.514, 8.629], [2.782, 2.344, 6.413], [4.127, 10.381, 12.297], [6.246, 7.569, 5.703], [6.214, 5.723, 7.611], [8.552, 9.04, 10.976], [0.596, 9.098, 10.33], [0.126, 5.336, 11.461], [2.756, 3.814, 5.725], [6.211, 10.37, 6.329], [8.625, 3.068, 12.026], [10.495, 1.789, 7.964], [9.468, 9.701, 8.483], [2.093, 6.323, 6.32], [4.251, 1.66, 6.191], [6.002, 8.885, 10.711], [1.351, 2.076, 10.302], [7.315, 6.717, 9.967], [6.706, 8.83, 6.649], [8.045, 3.649, 6.345], [3.366, 8.949, 12.575], [7.375, 2.533, 10.028], [3.29, 5.213, 6.307], [6.798, 5.218, 13.058], [0.492, 1.505, 12.78], [4.824, 6.66, 9.52], [4.328, 1.479, 12.377], [5.527, 4.076, 9.587], [6.85, 9.128, 13.226], [1.028, 4.048, 11.88], [1.117, 7.121, 7.358], [8.281, 1.766, 11.17], [1.428, 1.684, 5.764], [7.371, 4.934, 5.517], [9.78, 4.975, 8.61], [1.441, 2.474, 11.876], [6.162, 5.963, 6.006], [6.855, 2.518, 6.368], [9.676, 9.382, 6.912], [8.59, 4.231, 7.785], [10.389, 1.69, 6.332], [6.124, 7.71, 9.568], [3.717, 4.89, 7.838], [0.492, 8.458, 6.667], [7.155, 9.497, 11.686], [9.518, 5.065, 10.19], [5.785, 2.444, 9.718], [9.047, 8.57, 14.639], [3.691, 8.847, 24.238], [3.014, 5.451, 16.848], [2.029, 8.067, 19.665], [3.892, 6.145, 18.465], [1.942, 2.446, 23.808], [1.942, 7.695, 23.805], [9.446, 0.298, 16.891], [7.194, 6.406, 24.174], [9.705, 1.79, 18.276], [3.691, 5.031, 22.707], [5.442, 7.694, 23.806], [9.338, 4.34, 18.65], [8.823, 1.823, 14.248], [0.355, 0.589, 15.365], [2.025, 6.901, 15.979], [0.196, -0.218, 22.707], [7.726, 1.325, 16.517], [1.188, 5.656, 18.056], [0.19, 3.597, 24.231], [5.441, 9.162, 22.418], [2.609, 2.272, 20.478], [5.521, 1.13, 20.061], [5.479, 5.833, 19.855], [1.76, 9.94, 19.165], [8.836, 5.888, 19.778], [1.628, 3.884, 19.823], [0.193, 6.407, 24.174], [3.693, 1.157, 24.18], [1.943, 3.91, 22.416], [7.486, 8.266, 17.814], [10.522, 6.44, 16.554], [8.944, 9.165, 22.414], [1.944, 1.184, 22.226], [8.945, 6.436, 22.22], [8.942, 2.444, 23.801], [0.193, 8.849, 24.232], [8.793, 0.702, 20.033], [7.189, 3.595, 24.227], [5.439, 1.182, 22.22], [7.193, 1.155, 24.171], [0.768, 3.382, 18.146], [2.013, 6.151, 19.962], [5.442, 6.433, 22.222], [7.304, 2.091, 19.641], [5.44, 2.445, 23.801], [8.941, 3.914, 22.413], [8.948, 1.186, 22.218], [0.192, 5.03, 22.706], [1.945, 6.432, 22.222], [7.192, -0.221, 22.705], [9.149, 7.018, 18.012], [3.692, 3.598, 24.233], [9.998, 4.775, 15.795], [7.191, 5.031, 22.706], [3.692, -0.22, 22.711], [10.616, 5.745, 20.61], [7.158, 4.331, 15.888], [2.216, 3.655, 16.84], [4.431, 2.783, 20.113], [1.803, 1.592, 18.829], [1.945, 9.159, 22.414], [8.943, 7.697, 23.802], [7.092, -0.185, 20.645], [3.692, 6.406, 24.178], [0.192, 1.156, 24.177], [5.44, 3.912, 22.411], [0.191, -0.049, 20.494], [7.193, 8.847, 24.231], [7.177, 4.943, 20.55], [5.351, 1.868, 13.538], [8.204, 9.278, 15.928], [0.608, 9.709, 17.599], [4.836, 5.295, 15.832], [5.038, -0.176, 15.751], [8.649, 4.253, 14.042], [1.884, 9.206, 15.609], [6.15, 7.065, 13.946], [4.763, 10.169, 17.231], [10.425, 8.152, 15.403], [6.151, 4.827, 18.026], [2.127, 9.291, 13.547], [8.522, 9.851, 18.52], [7.758, 3.043, 17.775], [7.452, 4.905, 11.098], [5.122, 0.915, 18.061], [3.723, 5.337, 20.716], [6.668, 6.774, 16.439], [5.616, 9.021, 17.812], [6.938, 7.214, 19.427], [3.265, 9.82, 17.449], [9.558, 5.592, 12.591], [6.195, 5.314, 16.546], [3.566, 0.228, 20.459], [6.784, 0.642, 14.492]]}, "run_times": ["melt and quench of 2 cells with the learned potential PET-MAD, 64 runs (166 atoms): 2,109 to 5,119 s each on 4 vCPUs (AMD EPYC, Intel Xeon).", "r²SCAN relaxation, 128 runs (166 atoms): 110 to 1,414 s each on 16 vCPUs (AMD EPYC, Intel Xeon).", "HSE06 single point, 4 runs (166 atoms): 738 to 1,141 s each on 16 vCPUs (Intel Xeon)."]}